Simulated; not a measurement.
{"formula": "Ti2IrPdGa2", "space_group": "P-6m2", "property": "magnetic ground state among collinear orders", "method": {"name": "r²SCAN", "program": "dft", "known_error": "On metals with no moment on V to Ni or in an f shell in our tests, it told rightly whether a magnet has a net moment or is an antiferromagnet in 4 of 7, gave moments to 7 of 18 that have no magnetic order, and made weak magnets' moments several times too large. Its competing phases and elements may have used any of our builds. Put on one zero, their energies agreed within 0.13 meV per atom in nine of ten, but about one magnetic run in fifty ended in another state."}, "notes": ["The moments are spins alone, and a site's is that within a sphere whose radius is about 0.4 of its atom's shortest bond.", "The values with spin–orbit coupling rest on a further run, with no atom moved and the spins started along c. All the others leave it out."], "caution": "Some of these results are doubtful; see the notes after them.", "values": {"magnetic_order": "antiferromagnetic", "kind_of_order_is_decided_in_this_method": true, "net_moment_μB_per_formula_unit": 0.0, "site_moments_μB": {"Ti": [0.36, -0.36]}, "with_spin_orbit": {"sizes_of_spin_moments_μB": {"Ti": 0.35}}, "without_it_on_the_same_k_points": {"sizes_of_spin_moments_μB": {"Ti": 0.36}}, "list_of_orders": [{"order": "spins opposed in all of the Ti–Ti pairs at 2.77 Å and none at 4.39 Å", "energy_meV_per_magnetic_atom": -3.6}, {"order": "the ground state's order (spins opposed in all of the Ti–Ti pairs at 2.77 Å and 1/3 at 4.39 Å)", "energy_meV_per_magnetic_atom": -3.0}, {"order": "spins opposed in all of the Ti–Ti pairs at 2.77 Å and 2/3 at 4.39 Å", "energy_meV_per_magnetic_atom": -2.5}, {"order": "no moments", "energy_meV_per_magnetic_atom": 0}]}, "structure": {"cell": {"a": 4.378, "c": 5.411}, "sites": [["Ti", "2g", 0, 0, 0.2374], ["Ir", "1c", "1/3", "2/3", 0], ["Pd", "1f", "2/3", "1/3", 0.5], ["Ga", "1d", "1/3", "2/3", 0.5], ["Ga", "1e", "2/3", "1/3", 0]], "relaxed_in": "r²SCAN", "starting_structure": "a calculated one from the Open Quantum Materials Database"}, "ground_state": {"method": "r²SCAN", "program": "dft", "energy_above_hull_meV_per_atom": 48}, "notes_on_the_results": {"notes": ["By their coarse meshes of k-points, the list's energies can be several meV off.", "Spins are parallel out to 2.57 Å, and opposed in all of the Ti–Ti pairs at 2.84 Å. Only some starts reach its moments, and DFT often gives such a metal moments that the real one lacks, so this one's may not be real.", "This is the lowest state found from 12 collinear starts. The list's distances and energies, per Ti, are from rougher runs with fewer k-points, on the structure relaxed from parallel spins. With the two compared states relaxed and with the full k-points, this state lies 4.1 meV per Ti below the state without moments. The order that is lowest in the list has no final run to set against this one, so the pattern of the opposed spins is in doubt."]}}